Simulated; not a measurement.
{"formula": "Mg3Fe3(AsO4)4", "space_group": "P2_1/c", "property": "refractive index and optical absorption", "method": {"name": "r²SCAN+U by independent particles, moved to HSE06's gap, without excitons, local fields, phonons or spin–orbit coupling", "program": "dft", "known_error": "We have no test on magnets, and in our tests on 54 other crystals with direct gaps over 1.2 eV, it missed the refractive index measured below the gap by 3% on average."}, "notes": ["In a magnet one shift for all transitions is crude, and those within an ion's own shell, which colour many such crystals, are missing.", "The onsets share the error of HSE06's gap. In our tests on 44 magnetic insulators of 3d metals, HSE06 missed the measured gap, mostly an edge of absorption, by 0.7 eV on average, and was usually too wide.", "The remaining notes are on the crystal's structure and ground state.", "In our tests on oxides, the gap in r²SCAN with a U missed measured ones by 0.5 eV on average, and was about as often too wide as too narrow.", "r²SCAN+U can choose the wrong magnetic order, or give one to a crystal that really has none."], "values": {"refractive_index_at_long_wavelengths": 1.77, "electronic_permittivity": 3.15, "refractive_index_at_589_nm": 1.8, "refractive_index_at_589_nm_by_polarisation": {"along a": 1.78, "along b": 1.8, "perpendicular to the ab plane": 1.82}, "birefringence_at_long_wavelengths": 0.032, "birefringence_at_589_nm": 0.035, "abbe_number": 37, "onset_of_direct_absorption_at_1_per_μm_eV": 4.26, "onset_above_band_gap_eV": 1.44, "onset_of_direct_absorption_at_10_per_μm_eV": 5.64, "direct_absorption_at_589_nm_per_μm": 0, "efficiency_of_an_ideal_solar_cell_0.5_μm_thick_by_direct_absorption_percent": 0.5}, "structure": {"cell": {"a": 8.408, "b": 5.136, "c": 16.057, "beta": 110.95}, "sites": [["Mg", "2a", 0, 0, 0], ["Mg", "4e", 0.3179, 0.0562, 0.2895], ["Fe", "2d", 0.5, 0, 0.5], ["Fe", "4e", 0.1994, 0.5189, 0.3747], ["As", "4e", 0.0395, 0.0123, 0.6486], ["As", "4e", 0.4154, 0.508, 0.6049], ["O", "4e", 0.0127, 0.6901, 0.6251], ["O", "4e", 0.0859, 0.1829, 0.5734], ["O", "4e", 0.1519, 0.6049, 0.8424], ["O", "4e", 0.1908, 0.092, 0.7487], ["O", "4e", 0.2479, 0.5708, 0.5122], ["O", "4e", 0.3947, 0.5918, 0.6995], ["O", "4e", 0.427, 0.2154, 0.9048], ["O", "4e", 0.4927, 0.7121, 0.893]], "relaxed_in": "r²SCAN+U (U = 2.5 eV on Fe)", "starting_structure": "a calculated one from the Materials Project"}, "ground_state": {"method": "r²SCAN+U", "program": "dft", "energy_above_hull_meV_per_atom": 51, "magnetic_order": "antiferromagnetic"}, "notes_on_the_results": {"notes": ["Every transition is moved up by 0.61 eV, which makes the least direct gap 2.82 eV, as in HSE06. That is also its band gap, to within 0.02 eV.", "The transition across r²SCAN+U's least direct gap is forbidden or nearly so: its Kane energy 2|p|²/m is under 0.01 eV. The first transition at that point whose mean Kane energy is 1 eV or more lies 2.78 eV higher.", "Direct absorption that is under 1 per μm, but can still matter in a thick piece, begins at the least direct gap of 2.82 eV.", "Some polarisation reaches 1 per μm at 4.11 eV, and at 4.86 eV all of them do, a spread of 0.75 eV. The first polarisation lies at 55° from a and the last at 17° from a, 72° apart. In between, the strongest absorption falls back to 1.2 per μm, at 4.19 eV.", "Up to 10 eV, the mean ε₂, smoothed by 0.1 eV, has a peak of 2.4 at 8.1 eV.", "Sunlight (AM1.5G) offers 3.0 mA/cm² above the band gap of 2.81 eV, of which a film 500 nm thick on a mirror, with no reflection at its front, absorbs 0.2. With only the radiative loss of a perfect absorber with that gap, a film's efficiency would be 0.5%."]}, "run_times": {"this_property": ["HSE06 single point with band energies (104 atoms, 4 k-points, bands at 1 k-point, spin-polarised): 4.0 min on 32 vCPUs (AMD EPYC).", "r²SCAN+U single point with independent-particle optics (104 atoms, 36 k-points, 814 bands, k·p interpolation between the k-points, spin-polarised): 12 min on 32 vCPUs (Intel Xeon).", "r²SCAN+U single point with independent-particle optics (104 atoms, 36 k-points, 1 k-point for the optics, 201 empty bands, spin-polarised): 51 min on 16 vCPUs (AMD EPYC).", "Together these used 22 vCPU-hours."]}}